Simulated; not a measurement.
{"formula": "ScHf2Ni2", "space_group": "P4/mbm", "property": "plasma frequency and Fermi velocity", "method": {"name": "r²SCAN", "program": "The DFT code and BoltzTraP2 26.3.1", "known_error": "In our tests on 28 metals, its plasma frequencies missed the measured ones by 13% in the median and were mostly too high, most of all in the magnets Fe and FeSn, at 1.7 and 2.6 times the measured."}, "notes": ["BoltzTraP2 interpolated the bands from 315 irreducible k-points. The sums over the Fermi surface are at 300 K, without spin–orbit coupling. The plasma frequency is Drude's, unscreened. All electrons are taken to have one mean free path λ, which isn't calculated. Correlations that make electrons heavier are left out."], "values": {"plasma_frequency_eV": 2.67, "rms_fermi_velocity_1e5_m_per_s": 2.34, "resistivity_times_mean_free_path_1e-16_ohm_m2": 17.4, "lowest_plasma_frequency_eV": 2.61, "highest_plasma_frequency_eV": 2.78, "resistivity_times_mean_free_path_along_best_axis_1e-16_ohm_m2": 15.6, "resistivity_times_mean_free_path_along_worst_axis_1e-16_ohm_m2": 18.5}, "structure": {"cell": {"a": 7.313, "c": 3.224}, "sites": [["Sc", "2a", 0, 0, 0], ["Hf", "4h", 0.1647, 0.6647, 0.5], ["Ni", "4g", 0.3743, 0.8743, 0]], "relaxed_in": "r²SCAN", "starting_structure": "a calculated one from the Alexandria database"}, "ground_state": {"method": "r²SCAN", "program": "dft", "energy_above_hull_meV_per_atom": 71, "magnetic_order": "none"}, "notes_on_the_results": {"notes": ["The plasma frequency is 2.61 eV in the ab plane and 2.78 along c, with a root mean square of 2.67. On their own k-mesh, these sums have 0.86 states per eV and atom at the Fermi level.", "The resistivity times λ is 18.5 × 10⁻¹⁶ Ω m² in the ab plane and 15.6 along c, with a harmonic mean of 17.4."]}, "run_times": {"this_property": ["r²SCAN single point with band energies (10 atoms, 252 k-points, bands at 60 k-points): 32 s on 4 vCPUs (Intel Xeon).", "r²SCAN single point with band energies, 4 runs (10 atoms, 252 k-points): from 10 s (bands at 315 k-points) to 40 s (bands at 320 k-points) on 16 vCPUs, summing to 91 s.", "BoltzTraP2, band interpolation and Boltzmann transport, 3 runs (10 atoms): from 3 s (12 bands, 60 irreducible k-points) to 5 s (11 bands, 315 irreducible k-points) on 4 vCPUs (AMD EPYC), summing to 11 s.", "Together these used 27 vCPU-minutes."]}}